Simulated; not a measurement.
{"formula": "TiNi4Ga", "space_group": "C2/m", "property": "orbital make-up of the electronic states", "method": {"name": "r²SCAN, with Löwdin's projections of the states", "program": "our DFT code", "known_error": "In our tests on 61 crystals, our DFT code and VASP agreed within 0.05 eV on a centre and 1 point on a share nine times in ten, but another choice of orbitals often changes a share by 10 to 60% of itself, and typically moves a centre by 0.1 eV, or by 0.3 for an early metal's d and 0.7 for a metal's p."}, "notes": ["Our DFT code projects the states on free atoms' orbitals, made orthogonal by Löwdin's method, and our own script averages over energy, so counts and shares are approximate.", "A shell's centre is the mean energy of the middle 80% of its filled states, over all its element's atoms, and its marks are the means around their 10% and 90% points. Its count includes its share of the bonds, so a formally empty shell has one too.", "Energies are from the Fermi level, and states are counted down to −12 eV, or −17 for Ti 3d, Ga 4s and Ga 4p. A shell may have gaps between its marks, so its centre is a mean and needn't be a level. Weight in a distant band can pull a mark far out, and the centre too.", "Densities of states are of both spins, and are converged to about 5%, except beside narrow peaks and in dips. Those at the Fermi level are averaged over about 0.1 eV, so beside a steep edge they take in its tail.", "The rest of the states lies in shells that aren't named, such as most elements' outer s, or in no orbital, as between the atoms. Most metals' empty p shells aren't projected on, so their neighbours' counts and shares take in part of that weight."], "values": {"filled_shells": {"Ti 3d": {"electrons_per_atom": 3.0, "centre_eV": -2.55, "lower_mark_eV": -4.6, "upper_mark_eV": -0.5}, "Ni 3d": {"electrons_per_atom": 8.9, "centre_eV": -2.0, "lower_mark_eV": -3.6, "upper_mark_eV": -0.7}, "Ga 4s": {"electrons_per_atom": 1.3, "centre_eV": -7.67, "lower_mark_eV": -9.6, "upper_mark_eV": -3.6}, "Ga 4p": {"electrons_per_atom": 2.7, "centre_eV": -3.97, "lower_mark_eV": -6.7, "upper_mark_eV": -1.2}}, "states_at_the_fermi_level_per_eV_per_atom": 0.54, "mean_states_per_eV_per_atom_in_ranges_from_the_fermi_level": {"−1.5 to 0 eV": 1.55, "−0.3 to 0 eV": 0.62, "0 to 0.3 eV": 0.58, "0 to 1.5 eV": 0.6}, "shares_at_the_fermi_level_percent": {"Ni 3d": 55, "Ti 3d": 20, "Ga 4p": 7, "Ga 4s": 2, "the rest": 15}, "states_at_the_fermi_level_per_eV_per_atom_of_its_element": {"Ti 3d": 0.65, "Ni 3d": 0.45, "Ga 4s": 0.052, "Ga 4p": 0.24}}, "structure": {"cell": {"a": 8.303, "b": 3.381, "c": 5.307, "beta": 109.55}, "sites": [["Ti", "2a", 0, 0, 0], ["Ni", "4i", 0.3333, 0, 0.1663], ["Ni", "4i", 0.3355, 0, 0.6661], ["Ga", "2c", 0, 0, 0.5]], "relaxed_in": "r²SCAN", "starting_structure": "a calculated one from the Alexandria database"}, "ground_state": {"method": "r²SCAN", "program": "our DFT code", "energy_above_hull_meV_per_atom": 90, "magnetic_order": "none"}, "notes_on_the_results": {"notes": ["Within 1.5 eV of the Fermi level the density of states, per eV and atom and averaged over about 0.1 eV, is highest (2.48) at −0.75 eV. Within 1.5 eV of the Fermi level it is lowest (0.51) at +1.10 eV."]}, "run_times": {"this_property": ["Our DFT code, r²SCAN single point with density of states (6 atoms, 847 k-points, 5,733-point k-mesh for the density of states): 26 s on 16 vCPUs (AMD EPYC)."]}}